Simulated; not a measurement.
{"property": "hyperfine couplings of a paramagnetic defect, as ESR and ENDOR would see them", "host": "wurtzite GaN", "formula": "GaN", "defect": "P on a site of N next to an interstitial F", "symbol": "P_N–F_i", "charge": 0, "spin_S": "1/2", "method": "Every coupling is calculated by DFT, and not measured, in the plane-wave PAW program VASP 6.6.1 (a patched build), with the tensors as in Szász, Hornos, Marsman and Gali (Phys. Rev. B 88, 075202). Each is under its method's name: the screened hybrid HSE06; DD-PBE0, an unscreened hybrid with a share of 1/ε∞ = 0.184 of exact exchange (with ε∞ from r²SCAN in our DFT code); the meta-GGA r²SCAN; or the GGA PBEsol. With less exact exchange a trapped carrier tends to spread further. The cell has 156 sites, on r²SCAN's lattice from our DFT code, with the Γ point alone, a cutoff of 405 eV and the PAW files F, Ga_d_GW, N and P_GW. The starting structure and the spin came from an earlier search over sites, shapes and spins, in r²SCAN and HSE06 in our DFT code. HSE06 relaxed it at that spin, aiming at forces under 0.05 eV/Å. Each method was then made self-consistent at that one structure and spin, from HSE06's orbitals. To show the one k-point's error, which is probably smaller in the hybrids, PBEsol was also run on a 2×2×2 Monkhorst–Pack mesh. The contact term includes VASP's perturbative term for the core's polarisation at F and N, which VASP finds with a GGA's potential in every method. It leaves out the frozen core's polarisation at Ga and P. The calculation is scalar-relativistic, with no spin–orbit coupling, and so has no g shift and no orbital term. It has no vibrations either. Nuclear spins, moments and abundances are from EasySpin's table, after Stone (IAEA INDC(NDS)-0658 and 0650).", "lab_check": "For nuclei other than transition-metal guests' own, the method passed its check against 73 measured couplings of 45 centres: HSE06's median error in a coupling's size was 7%, with 65 within 30%. DD-PBE0's was 7%, r²SCAN's 10% and PBEsol's 19%. HSE06's median error in 16 measured quadrupole couplings' sizes was 8%, and 58 of 71 centres had the point group of their source's model. Signs weren't checked, and many of the measured values were read from abstracts or from others' tables. Another 8 measured centres have no finished calculation.", "known_error": "In tests in HSE06 on a few centres, the largest coupling of the atom with the most spin changed by up to 7% in a cell twice as large (5 centres, in SiC, AlN, Si₃N₄ and HfO₂), by up to 3% with a higher cutoff and finer grids (9 centres), and by under 1% when relaxed further (10). In the first two of those tests, weaker couplings changed by up to 11% and 6%. All of those were at the Γ point. For five more centres in smaller cells of InGaZnO₄, In₂O₃ and ZnO, three of them at a mean-value point, the higher cutoff and finer grids changed none by over 4%. In narrower gaps the spin reaches further, and the errors are larger: for Se⁺ in Si, in PBEsol, 512 sites on a mesh changed the nearest Si's coupling by about 20%, and a weaker one by over a factor of two. Each PAW file was tested on a few small radicals or free ions, against all-electron X2C in PySCF in the same functional, with the coupling's operator by our own code. Each isotope below has VASP's error in a for the worst test with s-like spin, and for the worst with pure p or d spin, whose a comes from polarisation alone, where there was such a test. Those errors are percentages of the all-electron HSE06 value, and a positive one lies on the side away from zero. With p or d spin, much of r²SCAN's and PBEsol's difference from HSE06 in a is this error in the core's treatment, so b and the atoms' spins compare the functionals more fairly. The field gradients weren't tested in that way. Quadrupole couplings of B, Zn, Ga, Ge and In may be somewhat off. Searching 61 defects again, with three times the random moves, found a lower state at 7 of their 183 stable charges (4%).", "definitions": "Couplings are for H = S·A·I, with the state's whole spin S, and include the sign of the isotope's magnetic moment. The isotropic part a is the contact term. The axial part b is half of the dipolar principal value of largest size, so an axial tensor has a + 2b along its axis and a − b across it. At g = 2, 28.0 MHz splits a line by 1 mT. Vzz is the electric field gradient's principal value of largest size, and η is |Vxx − Vyy|/|Vzz|. In the methods other than HSE06, b and Vzz are from the principal values whose axes lie nearest to HSE06's. An atom's spin is the net spin, in electrons, of all the space that is nearer to it than to any other atom, so a vacancy's is shared among its neighbours. The parts by angular momentum are those within its PAW sphere, which misses much of a diffuse orbital and can take in some of a neighbour's. Places are in Å from the defect's middle. They and the axes are in the Cartesian frame of the primitive cell below. A small v is a vacancy.", "notes": ["In the search this charge was never the lowest, at any Fermi level in the gap, so it would be seen only out of equilibrium, as after light or irradiation.", "A list of an atom's neighbours stops at twelve, so more can lie within its range of lengths."], "structure_in_HSE06": {"in_words": "One F lies between the sites, with 1 P at 2.07 Å, 6 Ga at 2.08 to 2.68 Å and 5 N at 2.36 to 2.52 Å. One P lies on a 4-fold site of N, with 1 F at 2.07 Å and 4 Ga at 2.25 to 2.35 Å. Those two atoms are 2.07 Å apart.", "atoms_as_element_x_y_z_spin": ["F 0.75 0.43 -0.56 0.13", "P -0.75 -0.43 0.56 0.40", "Ga 2.45 -0.42 -1.41 0.00", "Ga 0.86 2.33 -1.41 0.00", "Ga -0.74 -0.42 -1.79 0.05", "Ga -0.72 1.70 1.28 0.01", "Ga 1.10 -1.47 1.29 0.01", "Ga -2.62 -1.51 1.27 0.12", "N 2.61 -0.46 0.60 0.01", "N 0.91 2.49 0.59 0.01", "N 0.90 -1.41 -2.18 0.02", "N -0.77 1.49 -2.18 0.02", "N 2.49 1.44 -2.08 0.02", "Ga 2.46 1.42 1.18 0.00"]}, "spin_on_all_atoms_by_element": {"HSE06": {"F": 0.13, "Ga": 0.2, "N": 0.27, "P": 0.4}, "DD-PBE0": {"F": 0.13, "Ga": 0.2, "N": 0.28, "P": 0.39}, "r²SCAN": {"F": 0.13, "Ga": 0.18, "N": 0.3, "P": 0.38}, "PBEsol": {"F": 0.13, "Ga": 0.19, "N": 0.32, "P": 0.35}, "PBEsol on the mesh": {"F": 0.13, "Ga": 0.2, "N": 0.32, "P": 0.35}}, "isotopes": {"¹⁹F": {"I": "1/2", "γ/2π_MHz/T": 40.078, "natural_abundance_percent": 100.0, "tests_on_radicals": {"with s-like spin": {"all_electron_a_in_HSE06_MHz": 999, "VASP's_error_percent": {"HSE06": -1, "r²SCAN": 7, "PBEsol": 0}}, "with pure p spin": {"all_electron_a_in_HSE06_MHz": 153, "VASP's_error_percent": {"HSE06": 32, "r²SCAN": 205, "PBEsol": 59}}, "VASP's_error_in_b_in_HSE06_percent": 1}}, "³¹P": {"I": "1/2", "γ/2π_MHz/T": 17.251, "natural_abundance_percent": 100.0, "tests_on_radicals": {"with s-like spin": {"all_electron_a_in_HSE06_MHz": 1159, "VASP's_error_percent": {"HSE06": 2, "r²SCAN": -4, "PBEsol": 3}}, "with pure p spin": {"all_electron_a_in_HSE06_MHz": 131, "VASP's_error_percent": {"HSE06": 14, "r²SCAN": -21, "PBEsol": 31}}, "VASP's_error_in_b_in_HSE06_percent": -1}}, "⁶⁹Ga": {"I": "3/2", "γ/2π_MHz/T": 10.248, "Q_barn": 0.171, "natural_abundance_percent": 60.108, "tests_on_radicals": {"with s-like spin": {"all_electron_a_in_HSE06_MHz": 1783, "VASP's_error_percent": {"HSE06": -1, "r²SCAN": -3, "PBEsol": 0}}, "with pure p spin": {"all_electron_a_in_HSE06_MHz": -310, "VASP's_error_percent": {"HSE06": 22, "r²SCAN": 31, "PBEsol": 5}}, "VASP's_error_in_b_in_HSE06_percent": -2}}, "¹⁴N": {"I": "1", "γ/2π_MHz/T": 3.078, "Q_barn": 0.02044, "natural_abundance_percent": 99.632, "tests_on_radicals": {"with s-like spin": {"all_electron_a_in_HSE06_MHz": 127, "VASP's_error_percent": {"HSE06": 2, "r²SCAN": 13, "PBEsol": 5}}, "with pure p spin": {"all_electron_a_in_HSE06_MHz": 26.2, "VASP's_error_percent": {"HSE06": 6, "r²SCAN": 67, "PBEsol": 22}}, "VASP's_error_in_b_in_HSE06_percent": 3}}}, "about_the_shells": "No symmetry was imposed on the runs. The approximate point group has those of the crystal's operations that keep the nearby atoms within 0.07 Å (0.2 Å in a flexible network, if its bonds match), and the main spins and their couplings within 15%, in HSE06 or on a mesh if one was run. Spins and tensors are averaged over it, since the supercell and its k-point often have less symmetry than the defect. Where they split like nuclei by more than that, the group found is too low. A shell is the nuclei of one element that lie about as far from the defect's middle and whose principal values match within about 5% of the largest, by symmetry or by chance. Its values are their mean, and its place, neighbours and axis are those of one of them. Only the defect's own atoms, those with the most spin and the most strongly coupled are given, and none that lies nearly as close to the defect's image in the next cell. The values are for one frozen structure, whose spin can be gathered on fewer atoms than ESR finds. A real centre that hops or tunnels between like distortions shows their average, and one on another of the host's sites may differ.", "approximate_point_group": "Cs", "shells": [{"nucleus": "¹⁹F", "count": 1, "role": "the defect's own", "place_Å": "0.75 0.43 -0.56", "from_the_nearest_atom_with_the_most_spin_Å": 2.07, "neighbours": "1 P at 2.07 Å, 3 Ga at 2.08 to 2.11 Å and 2 N at 2.36 Å", "spin_on_each_atom": {"HSE06": 0.134, "DD-PBE0": 0.133, "r²SCAN": 0.132, "PBEsol": 0.128, "PBEsol on the mesh": 0.13}, "spin_in_its_sphere_in_HSE06": {"s": 0.006, "p": 0.119}, "isotropic_a_MHz": {"HSE06": 575, "DD-PBE0": 536, "r²SCAN": 583, "PBEsol": 417, "PBEsol on the mesh": 416}, "core's_part_of_a_in_HSE06_MHz": -178, "axial_b_MHz": {"HSE06": 258, "DD-PBE0": 256, "r²SCAN": 252, "PBEsol": 239, "PBEsol on the mesh": 242}, "principal_values_in_HSE06_MHz": [1092, 317, 317], "axis_of_b_in_HSE06": "0.78 0.45 -0.43"}, {"nucleus": "³¹P", "count": 1, "role": "the defect's own and the one with the most spin in HSE06", "place_Å": "-0.75 -0.43 0.56", "neighbours": "1 F at 2.07 Å and 4 Ga at 2.25 to 2.35 Å", "spin_on_each_atom": {"HSE06": 0.403, "DD-PBE0": 0.394, "r²SCAN": 0.382, "PBEsol": 0.353, "PBEsol on the mesh": 0.355}, "spin_in_its_sphere_in_HSE06": {"s": 0.013, "p": 0.253, "d": 0.017}, "isotropic_a_MHz": {"HSE06": 182, "DD-PBE0": 180, "r²SCAN": 254, "PBEsol": 218, "PBEsol on the mesh": 223}, "axial_b_MHz": {"HSE06": 171, "DD-PBE0": 166, "r²SCAN": 160, "PBEsol": 147, "PBEsol on the mesh": 147}, "principal_values_in_HSE06_MHz": [523, 15.8, 7.32], "axis_of_b_in_HSE06": "-0.61 -0.35 0.71"}, {"nucleus": "⁶⁹Ga", "count": 1, "place_Å": "-2.62 -1.51 1.27", "from_the_nearest_atom_with_the_most_spin_Å": 2.27, "neighbours": "3 N at 1.91 to 1.93 Å and 1 P at 2.27 Å", "spin_on_each_atom": {"HSE06": 0.121, "DD-PBE0": 0.119, "r²SCAN": 0.113, "PBEsol": 0.11, "PBEsol on the mesh": 0.11}, "spin_in_its_sphere_in_HSE06": {"s": 0.008, "p": 0.077, "d": 0.021}, "isotropic_a_MHz": {"HSE06": 110, "DD-PBE0": 107, "r²SCAN": 104, "PBEsol": 133, "PBEsol on the mesh": 133}, "axial_b_MHz": {"HSE06": 55.9, "DD-PBE0": 54.9, "r²SCAN": 53.4, "PBEsol": 50.2, "PBEsol on the mesh": 50.2}, "principal_values_in_HSE06_MHz": [222, 54.0, 53.8], "axis_of_b_in_HSE06": "0.82 0.48 -0.31", "quadrupole_coupling_eQVzz/h_MHz": {"HSE06": 36.0, "DD-PBE0": 35.1, "r²SCAN": 32.6, "PBEsol": 31.0, "PBEsol on the mesh": 31.4}, "η_in_HSE06": 0.19}, {"nucleus": "⁶⁹Ga", "count": 1, "place_Å": "-0.74 -0.42 -1.79", "from_the_nearest_atom_with_the_most_spin_Å": 2.35, "neighbours": "3 N at 1.92 to 1.95 Å, 1 F at 2.11 Å and 1 P at 2.35 Å", "spin_on_each_atom": {"HSE06": 0.05, "DD-PBE0": 0.048, "r²SCAN": 0.045, "PBEsol": 0.042, "PBEsol on the mesh": 0.043}, "spin_in_its_sphere_in_HSE06": {"s": 0.002, "p": 0.028, "d": 0.01}, "isotropic_a_MHz": {"HSE06": 20.7, "DD-PBE0": 17.6, "r²SCAN": 10.6, "PBEsol": 25.7, "PBEsol on the mesh": 26.5}, "axial_b_MHz": {"HSE06": 21.5, "DD-PBE0": 20.9, "r²SCAN": 20.2, "PBEsol": 18.5, "PBEsol on the mesh": 18.7}, "principal_values_in_HSE06_MHz": [63.7, -2.17, 0.71], "axis_of_b_in_HSE06": "-0.08 -0.05 1.00", "quadrupole_coupling_eQVzz/h_MHz": {"HSE06": 38.5, "DD-PBE0": 37.7, "r²SCAN": 36.0, "PBEsol": 34.3, "PBEsol on the mesh": 34.7}, "η_in_HSE06": 0.01}, {"nucleus": "¹⁴N", "count": 1, "place_Å": "-2.34 -1.35 3.17", "from_the_nearest_atom_with_the_most_spin_Å": 3.19, "neighbours": "4 Ga at 1.93 to 1.98 Å", "spin_on_each_atom": {"HSE06": 0.091, "DD-PBE0": 0.092, "r²SCAN": 0.095, "PBEsol": 0.092, "PBEsol on the mesh": 0.092}, "spin_in_its_sphere_in_HSE06": {"s": 0.006, "p": 0.064}, "isotropic_a_MHz": {"HSE06": 14.5, "DD-PBE0": 13.8, "r²SCAN": 16.7, "PBEsol": 12.0, "PBEsol on the mesh": 13.1}, "core's_part_of_a_in_HSE06_MHz": -4.7, "axial_b_MHz": {"HSE06": 4.81, "DD-PBE0": 4.81, "r²SCAN": 5.01, "PBEsol": 4.62, "PBEsol on the mesh": 4.6}, "principal_values_in_HSE06_MHz": [24.1, 9.77, 9.62], "axis_of_b_in_HSE06": "-0.47 -0.27 0.84", "quadrupole_coupling_eQVzz/h_MHz": {"HSE06": -0.38, "DD-PBE0": -0.38, "r²SCAN": -0.36, "PBEsol": -0.35, "PBEsol on the mesh": -0.34}, "η_in_HSE06": 0.98}, {"nucleus": "⁶⁹Ga", "count": 2, "place_Å": "1.10 -1.47 1.29", "from_the_nearest_atom_with_the_most_spin_Å": 2.25, "neighbours": "3 N at 1.94 Å and 1 P at 2.25 Å", "spin_on_each_atom": {"HSE06": 0.006, "DD-PBE0": 0.006, "r²SCAN": 0.005, "PBEsol": 0.007, "PBEsol on the mesh": 0.007}, "spin_in_its_sphere_in_HSE06": {"p": 0.001, "d": 0.003}, "isotropic_a_MHz": {"HSE06": -12.0, "DD-PBE0": -11.4, "r²SCAN": -13.8, "PBEsol": -8.5, "PBEsol on the mesh": -7.85}, "axial_b_MHz": {"HSE06": 2.76, "DD-PBE0": 2.69, "r²SCAN": 2.66, "PBEsol": 2.36, "PBEsol on the mesh": 2.31}, "principal_values_in_HSE06_MHz": [-15.2, -14.4, -6.5], "axis_of_b_in_HSE06": "0.45 -0.61 0.65", "quadrupole_coupling_eQVzz/h_MHz": {"HSE06": 9.79, "DD-PBE0": 9.48, "r²SCAN": 8.33, "PBEsol": 8.2, "PBEsol on the mesh": 8.16}, "η_in_HSE06": 0.14}, {"nucleus": "⁶⁹Ga", "count": 2, "place_Å": "0.86 2.33 -1.41", "from_the_nearest_atom_with_the_most_spin_Å": 3.75, "neighbours": "4 N at 1.96 to 2.01 Å and 1 F at 2.08 Å", "spin_on_each_atom": {"HSE06": -0.001, "DD-PBE0": -0.001, "r²SCAN": -0.001, "PBEsol": 0.0, "PBEsol on the mesh": 0.0}, "spin_in_its_sphere_in_HSE06": {"s": -0.001, "p": -0.001, "d": 0.001}, "isotropic_a_MHz": {"HSE06": -11.6, "DD-PBE0": -11.1, "r²SCAN": -11.9, "PBEsol": -8.53, "PBEsol on the mesh": -8.52}, "axial_b_MHz": {"HSE06": 0.47, "DD-PBE0": 0.48, "r²SCAN": 0.52, "PBEsol": 0.48, "PBEsol on the mesh": 0.47}, "principal_values_in_HSE06_MHz": [-12.1, -12.0, -10.6], "axis_of_b_in_HSE06": "0.35 0.72 -0.59", "quadrupole_coupling_eQVzz/h_MHz": {"HSE06": -5.26, "DD-PBE0": -5.26, "r²SCAN": -5.04, "PBEsol": -5.25, "PBEsol on the mesh": -5.3}, "η_in_HSE06": 0.78}, {"nucleus": "⁶⁹Ga", "count": 1, "caution": "Some of these results are doubtful; see the notes after them.", "place_Å": "-0.71 -0.40 3.74", "from_the_nearest_atom_with_the_most_spin_Å": 3.18, "neighbours": "4 N at 1.96 to 1.98 Å", "spin_on_each_atom": {"HSE06": -0.001, "DD-PBE0": 0.0, "r²SCAN": -0.001, "PBEsol": 0.001, "PBEsol on the mesh": 0.001}, "spin_in_its_sphere_in_HSE06": {"p": -0.001}, "isotropic_a_MHz": {"HSE06": -7.75, "DD-PBE0": -6.91, "r²SCAN": -6.61, "PBEsol": -4.49, "PBEsol on the mesh": -7.13}, "axial_b_MHz": {"HSE06": 0.44, "DD-PBE0": 0.41, "r²SCAN": 0.42, "PBEsol": 0.35, "PBEsol on the mesh": 0.32}, "principal_values_in_HSE06_MHz": [-8.33, -8.04, -6.87], "axis_of_b_in_HSE06": "-0.58 -0.34 0.74", "quadrupole_coupling_eQVzz/h_MHz": {"HSE06": -5.95, "DD-PBE0": -5.9, "r²SCAN": -5.87, "PBEsol": -5.63, "PBEsol on the mesh": -5.66}, "η_in_HSE06": 0.53, "notes_on_the_results": {"caution": ["Between the one k-point and the mesh, PBEsol differs by over a third in this shell's largest hyperfine coupling, so every method is rough there."]}}], "agreement_between_methods": {"about": "Each is against HSE06. The overlap is 1 − Σ|s − s′|/Σ(|s| + |s′|) over all atoms, and is 1 where their spins are the same. The counts and the mean are over the shells above that have a principal value of 5 MHz or more in HSE06, and the mean is of the changes' sizes, in the principal value whose axis lies nearest to that of HSE06's largest.", "DD-PBE0": {"overlap_of_the_atoms'_spins": 0.99, "shells_with_the_same_sign_of_a": "8 of 8", "same_strongest_shell": true, "mean_change_in_the_largest_principal_value_percent": 5}, "r²SCAN": {"overlap_of_the_atoms'_spins": 0.96, "shells_with_the_same_sign_of_a": "8 of 8", "same_strongest_shell": true, "mean_change_in_the_largest_principal_value_percent": 9}, "PBEsol": {"overlap_of_the_atoms'_spins": 0.93, "shells_with_the_same_sign_of_a": "8 of 8", "same_strongest_shell": true, "mean_change_in_the_largest_principal_value_percent": 16}}, "host_crystal": {"space_group": "P6_3mc", "primitive_cell_Å": ["3.1839 0.0000 0.0000", "-1.5920 2.7574 0.0000", "0.0000 0.0000 5.1846"], "supercell_matrix": [[3, -1, 1], [-2, -3, 2], [1, -2, -2]], "nearest_image_Å": 12.6}, "run_times": ["a rough start in PBEsol or PBEsol+U, an HSE06 relaxation, and the couplings in HSE06 and then in the three other methods, and in PBEsol on a mesh, in VASP (157 atoms): 5,523 s on 32 vCPUs (Intel Xeon)."]}